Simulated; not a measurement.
{"formula": "Pd5Ag4Zn", "space_group": "P4/mmm", "property": "plasma frequency and Fermi velocity", "method": {"name": "r²SCAN", "program": "The DFT code and BoltzTraP2 26.3.1", "known_error": "In our tests on 28 metals, its plasma frequencies missed the measured ones by 13% in the median and were mostly too high, most of all in the magnets Fe and FeSn, at 1.7 and 2.6 times the measured."}, "notes": ["BoltzTraP2 interpolated the bands from 364 irreducible k-points. The sums over the Fermi surface are at 300 K, without spin–orbit coupling. The plasma frequency is Drude's, unscreened. All electrons are taken to have one mean free path λ, which isn't calculated. Correlations that make electrons heavier are left out."], "values": {"plasma_frequency_eV": 6.64, "rms_fermi_velocity_1e5_m_per_s": 9.01, "resistivity_times_mean_free_path_1e-16_ohm_m2": 10.7, "lowest_plasma_frequency_eV": 6.39, "highest_plasma_frequency_eV": 6.77, "resistivity_times_mean_free_path_along_best_axis_1e-16_ohm_m2": 9.7, "resistivity_times_mean_free_path_along_worst_axis_1e-16_ohm_m2": 13.3}, "structure": {"cell": {"a": 2.876, "c": 18.889}, "sites": [["Pd", "1a", 0, 0, 0], ["Pd", "2g", 0, 0, 0.2071], ["Pd", "2g", 0, 0, 0.4156], ["Ag", "2h", 0.5, 0.5, 0.1035], ["Ag", "2h", 0.5, 0.5, 0.3101], ["Zn", "1d", 0.5, 0.5, 0.5]], "relaxed_in": "r²SCAN", "starting_structure": "a calculated one from the Alexandria database"}, "ground_state": {"method": "r²SCAN", "program": "dft", "energy_above_hull_meV_per_atom": 13, "magnetic_order": "none"}, "notes_on_the_results": {"notes": ["The plasma frequency is 6.77 eV in the ab plane and 6.39 along c, with a root mean square of 6.64. On their own k-mesh, these sums have 0.33 states per eV and atom at the Fermi level.", "The resistivity times λ is 9.70 × 10⁻¹⁶ Ω m² in the ab plane and 13.3 along c, with a harmonic mean of 10.7."]}, "run_times": {"this_property": ["r²SCAN single point with band energies (10 atoms, 392 k-points, bands at 70 k-points): 29 s on 4 vCPUs (AMD EPYC).", "r²SCAN single point with band energies, 4 runs (10 atoms, 392 k-points): from 11 s (bands at 155 k-points) to 19 s (bands at 320 k-points) on 16 vCPUs (AMD EPYC), summing to 67 s.", "BoltzTraP2, band interpolation and Boltzmann transport, 3 runs (10 atoms, 13 bands): from 16 s (364 irreducible k-points) to 25 s (155 irreducible k-points) on 4 vCPUs, summing to 66 s.", "Together these used 24 vCPU-minutes."]}}